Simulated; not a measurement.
{"material": "amorphous Si₉₂Al₈ oxide", "family": "silicate glasses and oxynitrides", "design": {"base": "Si", "second": "Al", "second_percent": 8, "third": null, "third_percent": 0, "fourth": null, "fourth_percent": 0, "nitrogen": 0}, "nominal_atomic_percent": {"Al": 2.7, "O": 66.22, "Si": 31.08}, "method": "The learned potential PET-MAD-S 1.6 cooled 6 melts of about 100 atoms (starting temperature 4400 to 4500 K) at 96 to 99 K/ps, with its pressure corrected to DFT's, to 45% of their starting temperature, and then to 300 K in a few ps. r²SCAN+rVV10 then relaxed each glass's atoms and volume at 0 K. Springs kept the hot anions from pairing. So fast a quench leaves more disorder than a real glass has, and the composition may really crystallise or unmix. VASP then calculated the cells in r²SCAN+rVV10 at one k-point, without spin. A cell counts as relaxed if no force is over 0.15 eV/Å. A learned potential proposes how the ions follow a strain or a field, and directions in which it slides are pinned. That can leave one cell's modulus a fifth too high. The moduli are Voigt's averages, an upper bound. Neighbours are counted within 1.32 times the cation's usual distance to its three nearest anions, and their means are over the cations. The mean bond length averages each kind of bond's median. The formation energy is from the elements' crystals and molecules, whose runs had their own cutoff and k-meshes, with no correction. The electrons' responses are plain r²SCAN's. The spectrum is of independent electrons on a finer mesh, with the empty bands raised by HSE06's shift. Tauc's line is fitted where α is 30,000 to 200,000 per cm, and no gap is given where it ends well below the cells' lowest transitions. The index is at 633 nm, from ε∞ in a finite field, with that spectrum's dispersion.", "check_against_measurements": {"summary": "Against measurements on dense films and bulk glasses of oxides and oxynitrides, this method's mean error, and its root-mean-square error in a change, were: density 1% low and 5% (45 cases); Young's modulus 18% low and 21% (29 cases); index 1% high and 3% (34 cases); dielectric constant κ 3% low and 37% (76 cases); Tauc gap 13% low and 23% (31 cases, and 1 with no value). Over amorphous materials of all sorts, they were 1% high and 2% for 50 bond lengths, and 1% high and 13% for 53 coordination numbers. No formation energy or thermal conductivity was compared.", "properties": {"density": {"bar": "met", "least_change_taken_as_resolved": "12%"}, "Young's modulus": {"bar": "missed, with an error in a change of 21% (23% among films), against a bar of 11% and 64% for predicting no change", "least_change_taken_as_resolved": "26%"}, "refractive index": {"bar": "missed, with an error in a change of 4.1% among films, against a bar of 3.5% and 19% for predicting no change", "least_change_taken_as_resolved": "7%"}, "dielectric constant κ": {"bar": "missed, with an error in a change of 37% (45% among films), against a bar of 15% and 90% for predicting no change", "least_change_taken_as_resolved": "57%"}, "Tauc gap": {"bar": "missed, with an error in a change of 23%, against a bar of 9% and 39% for predicting no change", "least_change_taken_as_resolved": "26%"}, "mean bond length": {"bar": "missed, with an error in a change of 2.7% among films, against a bar of 2% and 22% for predicting no change", "least_change_taken_as_resolved": "4%"}, "mean coordination number": {"bar": "missed, with an error in a change of 13% (15% among films), against a bar of 10% and 69% for predicting no change", "least_change_taken_as_resolved": "17%"}}}, "density_g_per_cm3": {"mean": 2.214, "standard_error": 0.038, "cells": 6}, "youngs_modulus_gpa": {"mean": 72.164, "standard_error": 1.767, "cells": 6}, "refractive_index": {"mean": 1.466, "standard_error": 0.012, "cells": 4}, "static_dielectric_constant": {"mean": 3.91, "standard_error": 0.08, "cells": 4}, "tauc_gap_ev": {"mean": 7.589, "standard_error": 0.063, "cells": 4}, "mean_coordination": {"mean": 4.005, "standard_error": 0.005, "cells": 6}, "mean_bond_length_angstrom": {"mean": 1.629, "standard_error": 0.002, "cells": 6}, "formation_energy_ev_per_atom": {"mean": -2.979, "standard_error": 0.005, "cells": 6}, "reuss_lower_bound_on_youngs_modulus_gpa": 66.687, "neighbours": {"Al": {"O": {"number": 4.0, "median_distance_angstrom": 1.735}}, "O": {"Al": {"number": 0.162, "median_distance_angstrom": 1.735}, "Si": {"number": 1.881, "median_distance_angstrom": 1.62}}, "Si": {"O": {"number": 4.005, "median_distance_angstrom": 1.62}}}, "spectrum": {"note": "Near and below the gap it includes the defect states that so fast a quench leaves.", "photon_energy_ev": [6.6, 7.1, 7.6, 8.1, 8.6, 9.1, 9.6, 10.1, 10.6], "epsilon_2": [0.001, 0.003, 0.022, 0.076, 0.169, 0.35, 0.581, 0.818, 1.101]}, "notes_on_the_results": {"remarks": ["HSE06's highest filled and lowest empty levels at Γ, which may be a defect's, lie 7.01, 6.94, 7.06, 6.47 eV apart in the cells. It puts the six levels on each side of the gap 1.13 eV further apart, on average, than r²SCAN does.", "Tauc's line is fitted to the cells' mean r²SCAN spectrum of independent electrons, raised by that much, where α is 30,000 to 200,000 cm⁻¹. α first reaches 10,000 cm⁻¹ at 7.85 eV and 100,000 cm⁻¹ at 9.20 eV.", "The cells' own indices are 1.450, 1.495, 1.442, 1.477, and those cells' mean density is 2.227 g/cm³."]}, "run_times": ["melt and quench on the learned potential PET-MAD-S 1.6 (with VASP's single points, to correct its pressure), 6 runs (98 to 101 atoms): 4,566 to 6,691 s each on 4 vCPUs (AMD EPYC).", "r²SCAN+rVV10 relaxation in VASP, 6 runs (98 to 101 atoms): 237 to 413 s each on 16 vCPUs (AMD EPYC, Intel Xeon).", "r²SCAN response to a field in VASP, 4 runs (98 to 101 atoms): 972 to 2,317 s each on 16 vCPUs (AMD EPYC).", "r²SCAN response to a field in VASP (again, by damped steps, as the Born charges had missed their sum rule), 4 runs (98 to 101 atoms): 1,485 to 3,186 s each on 16 vCPUs (AMD EPYC).", "r²SCAN+rVV10 force constants in VASP, 4 runs (98 to 101 atoms): 339 to 681 s each on 16 vCPUs (AMD EPYC, Intel Xeon).", "r²SCAN+rVV10 elastic constants in VASP, 6 runs (98 to 101 atoms): 630 to 1,342 s each on 16 vCPUs (AMD EPYC, Intel Xeon).", "HSE06 levels in VASP, 4 runs (98 to 101 atoms): 115 to 207 s each on 16 vCPUs (AMD EPYC).", "r²SCAN optical spectrum in VASP, 4 runs (98 to 101 atoms): 418 to 1,076 s each on 16 vCPUs (AMD EPYC)."]}